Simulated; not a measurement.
{"step": "Ni(CH2CHCH2)(Cp)* → Ni(Cp)* + CH2CHCH2*", "covered_by": "CH3*, 4 in the cell, or 3.5 a nm²", "abbreviations": {"Cp": "cyclopentadienyl, C5H5"}, "face": "NiSi(111)", "about": "Part of a network of reactions for the thermal atomic layer deposition of NiSi on itself. The slab was cut from the crystal at rev-vdW-DF2's lattice (a = 5.156, b = 3.364, c = 5.600 Å), and is 8.2 Å thick, with its lowest 57% of atoms held and Ni and Si outermost. In rev-vdW-DF2 it had the lowest surface energy, by only 1 to 3%, of 39 endings of 9 low-index faces that aren't polar, each in its smallest cell, at chemical potentials midway between those of the film's equilibria with its two neighbouring solids. In rev-vdW-DF2's tests of this slab with Cl, CO and an adatom, a finer k-mesh than the energies' moved an energy of adsorption by up to 0.01 eV (0.8%), a wider cell (where the site was the same) by 0.009 eV (0.7%), and more held layers by 0.03 eV (2.3%), where the percentages are of those energies' mean size.", "method": "Plane-wave PAW DFT in our DFT code. rev-vdW-DF2 made the structures and vibrations, from starts that learned potentials proposed, and r²SCAN+rVV10, optB88-vdW and RPBE are single points on those structures. optB88-vdW is close kin to rev-vdW-DF2, so their agreement shows little. RPBE has no dispersion, so it binds large fragments too weakly, to the slab and to each other. A star marks what is adsorbed. Energies are electronic, with no zero-point energy unless they say so. PET-MAD ran with D3 dispersion. The slab is Ni42Si48, with its lowest 51 atoms held, in a cell of 1.16 nm² by 27.5 Å, with a dipole correction. Its k-mesh is 2×2 shifted for structures and 3×3 shifted for energies, which are extrapolated from a Gaussian smearing of 0.2 eV. Each energy had a search for lower electronic states. rev-vdW-DF2's also tested for a magnet, and the other methods have spin only where it found one. In a bond or a structure the slab's atoms are marked (s) and the layer's (l), and z is from the slab's highest atom under the layer alone. Atoms count as bonded within 1.22 times the sum of their covalent radii plus 0.1 Å, and hollows of different stacking aren't told apart. Wavenumbers are with the slab held still, so by the reduced mass the stretch of a bond to one of its atoms is too low, by up to about half where that atom is much the lighter. The layer is held still too, so the stretch of a heavy atom's bond to one of its light atoms can be several times too low. The layer's copies are spectators, and whatever the equation names is added to them. Every structure has that same count, which stay whole on the slab but are arranged anew, and its energy is taken against the layer alone, as its own search arranged it, which needn't be the lowest way. What is added can squeeze the spectators into the rest of a small cell, which can cost more than on a wide face at this coverage. Only a metal atom that is added, bare or in a complex, may bond to spectators, and not if one of its ligands is their like. Any other bond to one counts as another species, and so as another step. Whether such a layer would form, or last at a process's temperature, isn't tested here. Each reactant and product is at its lowest found, in a cell of its own with the whole layer. But Ni(CH2CHCH2)(Cp)* was sought by landing the free molecule, so a lower form may lie behind a barrier. A path may pass through such a form, and the values still count from the given one.", "the_layer_alone_in_rev-vdW-DF2": {"copies_by_their_bonds": {"C to 1 Si": 4}}, "search": "The learned potential PET-MAD began 32 scans, tried tops in 96 further arrangements of the spectators, and refined the lowest. A further search put DFT's top on the clean face among the spectators. Another search began from a low pose of Ni(CH2CHCH2)(Cp)* that DFT had relaxed. DFT tried only the lowest few paths, and a lower one may exist. Moves between sites, of the spectators too, are taken to be faster than the step.", "known_errors": ["Against 15 barriers of small molecules on Ru, Rh, Ir and NiAl, derived from measurements (three are those of functionals that match molecular beams, one of them RPBE), the mean absolute error was 0.41 eV (46% of the mean size) in rev-vdW-DF2, 0.50 (55%) in r²SCAN+rVV10, 0.35 (39%) in optB88-vdW and 0.16 (18%) in RPBE. On average rev-vdW-DF2 put the 7 from the gas 0.56 eV (77%) too low, the 5 splittings on the surface 0.29 eV (31%) too low and the 3 recombinations 0.28 eV (22%) too high. In rev-vdW-DF2, 29 differences between them of over 0.2 eV (0.87 on average) were 58% off, and 86% had the right sign. So rev-vdW-DF2 missed our pass mark (0.2 eV and 25%, with differences under 50% off and 85% right in sign). RPBE met it. Trends between faces are barely tested. No measured case had a halogen, a precursor or a large ligand, or was on Mo or a silicide.", "In all 26 whole reactions that were checked against tabulated enthalpies (of metal halides, carbonyls and RuO₄), all four methods put the way from the gaseous precursor to the film too far uphill, by a mean 1.6 to 1.9 eV a molecule (47% to 57% of the mean size). Their spread doesn't show this error, and how it's shared among the steps is unknown.", "That check is of clean faces. Among spectators only two values were checked, water's binding among O on Ru and CO's barrier to burning among O on Rh (with 0.44 of a layer, against the measured 0.5), and the mean absolute error was 0.18 eV (20% of the mean size) in rev-vdW-DF2, 0.33 (37%) in r²SCAN+rVV10, 0.18 (21%) in optB88-vdW and 0.27 (30%) in RPBE. These are too few for a pass.", "A lower arrangement may exist. A fragment that is no step's reactant has seldom had such a start.", "Of 161 random states and tops on covered faces, a search twice as long from another seed found one lower by over 0.1 eV for 29 (18%), by 1.12 eV at most, and only a higher one for 25. It found one for 1 of the 2 that had none.", "In 14 random cases with no spin in the narrower cells, VASP's r²SCAN+rVV10 gave the saddles' heights over their two ends within 0.008 eV of this program's on average (1.0% of their mean size), and 0.04 eV at worst."], "outcome": "The top is a saddle that was converged on DFT's forces, with a negative curvature along its mode. DFT relaxations from its two sides gave the structures before and after it. Those could stop at 0.05 eV/Å, so either may be a shelf and no true minimum. It's the highest point of a path of several stages, not all of which DFT followed. The reactants are still whole on both sides of this saddle, so it only changes how they're bound. A further search went on from there towards the products, and its top lies 0.55 eV lower in rev-vdW-DF2.", "top_above_the_reactants_eV": {"covered": {"rev-vdW-DF2": 0.45, "r²SCAN+rVV10": 0.55, "optB88-vdW": 0.44, "RPBE": 0.54, "range": "0.11 eV, 22% of their mean size (0.11 eV without RPBE)"}, "clean": {"rev-vdW-DF2": 0.48, "r²SCAN+rVV10": 0.49, "optB88-vdW": 0.48, "RPBE": 0.43}}, "top_above_the_free_molecule_eV": {"covered": {"rev-vdW-DF2": -0.7, "r²SCAN+rVV10": -0.77, "optB88-vdW": -0.89, "RPBE": 1.12, "range": "2.01 eV, 231% of their mean size (0.19 eV without RPBE)", "signs": "differ, but only by RPBE's"}, "clean": {"rev-vdW-DF2": -1.44, "r²SCAN+rVV10": -1.66, "optB88-vdW": -1.56, "RPBE": -0.14}}, "rise_of_the_top_from_the_clean_face_eV": {"rev-vdW-DF2": 0.74, "r²SCAN+rVV10": 0.89, "optB88-vdW": 0.67, "RPBE": 1.27, "range": "0.60 eV, 67% of their mean size (0.22 eV without RPBE)", "signs": "agree"}, "entrance": "PET-MAD pressed the molecule through the layer onto the slab and lifted it off in several ways, and DFT relaxed only the highest point of the lowest one or two, with the height of its centre held and springs that keep its bonds from stretching far, which can raise it. A point whose layer then moved by over 0.8 Å is passed over, so the easiest way in may be lower. It lay 3.8 Å from the slab, and at -0.32 eV against the free molecule in rev-vdW-DF2. So no clear barrier over the gas was seen, but the potential may hide one further in. The layer moved by up to 0.5 Å in that relaxation, so a point further in may lie higher.", "rates": {"about": "By transition-state theory, at kT/h over the highest in free energy of the top and the two sides, with no tunnelling, diffusion or count of equivalent paths. Where two fragments meet, a constant is per site, and is to be multiplied by both coverages. The adsorbate's atoms vibrate harmonically on a rigid slab, with imaginary modes and those under 50 cm⁻¹ raised to that, which understates the entropy of what is loosely bound. They leave out the layer's own vibrations and the entropy of its arrangements. The products apart have no energy here, so no rise to them is counted.", "°C": [200, 300, 400], "forward": {"rev-vdW-DF2_zero_point_change_to_the_top_eV": -0.05, "rev-vdW-DF2_prefactor_over_the_top_at_300_°C_per_s": "1.3e+13", "log10_rate_constant_per_s": {"rev-vdW-DF2": [8.8, 9.6, 10.2], "r²SCAN+rVV10": [7.7, 8.7, 9.4], "optB88-vdW": [8.9, 9.7, 10.2], "RPBE": [7.8, 8.8, 9.5], "range": [1.2, 1.0, 0.8], "range_without_RPBE": [1.2, 1.0, 0.8]}}, "from_the_gas": {"about": "Of an ideal gas that is trapped at every collision, and then either leaves or takes this step, on 15 sites a nm². It assumes a free way to where the path begins, which may be a ready hole in the layer, so the real chance may be orders of magnitude lower.", "collisions_per_site_and_s_at_10_Pa": [6300.0, 5700.0, 5300.0], "log10_chance_per_collision_if_the_way_in_is_free": {"rev-vdW-DF2": [0.0, -0.2, -0.6], "r²SCAN+rVV10": [0.0, -0.1, -0.3], "optB88-vdW": [0.0, 0.0, 0.0], "RPBE": [-18.0, -15.8, -14.2], "range": [18.0, 15.8, 14.2], "range_without_RPBE": [0.0, 0.2, 0.6]}}}, "in_rev-vdW-DF2": {"apart": {"Ni(CH2CHCH2)(Cp)*": "Ni to 1 Si; C to 1 Si"}, "along_the_path": {"before": {"eV_against_the_top_on_the_structures_mesh": -0.44, "parting_Ni1–C7_Å": 2.01, "bonded": "Ni to 1 Si; C to 1 Si"}, "top": {"eV_against_the_top_on_the_structures_mesh": 0.0, "parting_Ni1–C7_Å": 2.08, "bonded": "Ni to 1 Si; C to 1 Si"}, "after": {"eV_against_the_top_on_the_structures_mesh": -0.73, "parting_Ni1–C7_Å": 2.21, "bonded": "Ni to 1 Ni and 3 Si; C to 1 Si"}}, "at_the_top": {"bonds_to_the_slab_Å": {"Ni1–Si(s)": [2.28], "C2–Si(s)": [1.91]}, "own_bonds_Å": {"Ni1–C5": 2.12, "C2–C5": 1.5, "Ni1–C7": 2.08, "C5–C7": 1.39, "Ni1–C10": 2.07, "Ni1–C12": 2.35, "C10–C12": 1.42, "C12–C14": 1.43, "C14–C16": 1.4, "Ni1–C18": 2.35, "C10–C18": 1.43, "C16–C18": 1.43}, "bader_charge_e": -0.84, "bader_charges_e": {"Ni1": 0.23, "C2": -0.63, "C5": -0.08, "C7": -0.14, "C10": -0.17, "C12": -0.11, "C14": -0.06, "C16": -0.06, "C18": -0.12}, "work_function_eV": {"the_layer_alone": 4.3, "with_it": 4.17}, "wavenumbers_cm-1": "53i 53 86 101 108 116 137 146 163 177 239 294 303 393 406 553 573 579 647 716 721 752 760 810 811 827 864 877 904 932 992 1009 1034 1037 1048 1094 1116 1196 1243 1245 1308 1338 1357 1371 1398 1437 1491 2874 2983 3012 3058 3108 3108 3115 3128 3131 3139", "to_the_nearest_spectators_Å": ["H4–H(l) 2.01", "H11–H(l) 2.07", "H19–H(l) 2.23"], "structure_Å": "Ni1 0.00 0.00 1.73; C2 0.67 -3.09 1.80; H3 1.30 -3.84 2.33; H4 -0.36 -3.50 1.83; C5 0.70 -1.81 2.58; H6 0.09 -1.84 3.49; C7 1.72 -0.87 2.51; H8 2.55 -1.01 1.82; H9 1.91 -0.20 3.36; C10 -1.48 1.22 2.50; H11 -2.24 1.42 1.75; C12 -1.52 0.22 3.52; H13 -2.26 -0.56 3.61; C14 -0.50 0.54 4.47; H15 -0.27 -0.05 5.36; C16 0.20 1.66 4.02; H17 1.06 2.11 4.50; C18 -0.36 2.07 2.78; H19 -0.12 2.97 2.23; Si(s) 1.23 0.17 -0.18; Si(s) 1.19 -3.13 -0.03; H(l) -1.52 -5.14 1.91; H(l) -4.11 0.82 2.43; H(l) 1.91 3.88 2.25"}}, "notes": ["The two faces' tops are bound in unlike ways, so their difference includes a change of path.", "In RPBE the reactant lies above the free molecule at this structure, so barriers and rates from that state mean little there."], "run_times": ["a search for a fragment's layers with the learned potential PET-MAD (154 atoms): 2,962 s on 16 vCPUs (AMD EPYC).", "anneals by molecular dynamics, and relaxations with a learned potential, and not DFT (106 atoms): 104 s on one shared H100.", "relaxations with a learned potential, and not DFT (106 atoms): 1 s on one shared H100.", "rev-vdW-DF2 relaxation of a slab in our DFT code, 5 runs (106 atoms): 135 to 234 s each on 16 vCPUs (AMD EPYC).", "rev-vdW-DF2 single point on a slab in our DFT code, with a search for lower electronic states, 4 runs (106 to 125 atoms): 98 to 1,226 s each on 16 vCPUs (AMD EPYC, Intel Xeon).", "a search for a fragment's poses with the learned potential PET-MAD (109 atoms): 1,691 s on 16 vCPUs (AMD EPYC).", "a search for a step's saddles with the learned potential PET-MAD, 5 runs (109 to 125 atoms): 2,649 to 2,950 s each on 16 vCPUs (AMD EPYC, Intel Xeon).", "a search for a fragment's poses among spectators with the learned potential PET-MAD (125 atoms): 2,124 s on 16 vCPUs (Intel Xeon).", "rev-vdW-DF2 search for a saddle and its ends in our DFT code, with the learned potential PET-MAD choosing the steps, 4 runs (125 atoms): 745 to 1,767 s each on 16 vCPUs (AMD EPYC, Intel Xeon).", "r²SCAN+rVV10 single point on a slab in our DFT code, with a search for lower electronic states, 2 runs (106 to 125 atoms): 238 to 568 s each on 16 vCPUs (Intel Xeon).", "optB88-vdW single point on a slab in our DFT code, with a search for lower electronic states, 2 runs (106 to 125 atoms): 128 to 179 s each on 16 vCPUs (Intel Xeon).", "RPBE single point on a slab in our DFT code, with a search for lower electronic states, 2 runs (106 to 125 atoms): 55 to 79 s each on 16 vCPUs (AMD EPYC, Intel Xeon).", "rev-vdW-DF2 force constants of an adsorbate by finite differences in our DFT code, 4 runs (125 atoms): 571 to 1,552 s each on 16 vCPUs (AMD EPYC, Intel Xeon)."]}